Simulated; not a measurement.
{"formula": "Ca8AuSn2", "space_group": "C2/m", "property": "electric field gradients and quadrupole couplings", "method": {"name": "r²SCAN", "program": "dft", "known_error": "These runs use the DFT code's usual PAW data, as the ground state did."}, "notes": ["The gradients are for atoms at rest. Vzz is the tensor's principal value of largest size. A coupling is the size of eQVzz/h, for the isotope's tabulated quadrupole moment Q (Stone, IAEA, INDC(NDS)-0833, 2021). A site's number counts its element's sites in the structure's order.", "Spin–orbit coupling is left out, which can move the gradients at and beside Au and Sn. In our tests it moved some heavy elements' by next to nothing, and Bi's in Bi₂Se₃ by over half.", "The gradients are those of the magnetic state, whose order, uneven filling of the orbitals or slight distortion can give a site a gradient or an asymmetry that the structure's symmetry forbids. Where it makes a site's atoms differ, the largest is given. An NQR line leaves out the hyperfine field of that order, which would split it."], "caution": "Some of these results are doubtful; see the notes after them.", "structure": {"cell": {"a": 19.297, "b": 5.281, "c": 7.252, "beta": 107.41}, "sites": [["Ca", "4i", 0.0933, 0, 0.4283], ["Ca", "4i", 0.1529, 0, 0.9534], ["Ca", "4i", 0.2904, 0, 0.7038], ["Ca", "4i", 0.474, 0, 0.2044], ["Au", "2a", 0, 0, 0], ["Sn", "4i", 0.3144, 0, 0.2875]], "relaxed_in": "r²SCAN", "starting_structure": "a calculated one from the Alexandria database"}, "values": {"sites": {"Ca1": {"Vzz_1e21_V_per_m2": -2.27, "asymmetry": 0.04, "isotope": "43Ca", "quadrupole_coupling_size_MHz": 2.24, "highest_NQR_line_MHz": 0.48}, "Ca2": {"Vzz_1e21_V_per_m2": -2.04, "asymmetry": 0.14, "isotope": "43Ca", "quadrupole_coupling_size_MHz": 2.02, "highest_NQR_line_MHz": 0.431}, "Ca3": {"Vzz_1e21_V_per_m2": 0.85, "asymmetry": 0.57, "isotope": "43Ca", "quadrupole_coupling_size_MHz": 0.834, "highest_NQR_line_MHz": 0.173}, "Ca4": {"Vzz_1e21_V_per_m2": 2.42, "asymmetry": 0.29, "isotope": "43Ca", "quadrupole_coupling_size_MHz": 2.39, "highest_NQR_line_MHz": 0.507}, "Au": {"Vzz_1e21_V_per_m2": -5.29, "asymmetry": 0.19, "Vzz_axis": "at 16° to its shortest bond (to Ca)", "isotope": "197Au", "quadrupole_coupling_size_MHz": 70.0, "highest_NQR_line_MHz": 35.2}, "Sn": {"Vzz_1e21_V_per_m2": 6.17, "asymmetry": 0.8}}}, "ground_state": {"method": "r²SCAN", "program": "dft", "energy_above_hull_meV_per_atom": 50, "magnetic_order": "ferromagnetic", "kind_of_order_is_decided_in_this_method": false}, "notes_on_the_results": {"notes": ["By Löwdin's projections in the DFT code, Au's d orbitals hold 9.64 electrons, and dxy + dx²−y² − (dxz + dyz)/2 − dz² is 0.00, with z along the axis of Vzz. These counts move charge from anions to cations, so they compare only between sites with like neighbours, and to about 0.03 electron. A positive imbalance makes Vzz more positive, but uneven p orbitals, which aren't counted, often outweigh it.", "The gradient at Au is less sure than the known error says. Those of linear gold(I) were 11 to 38% too small, and those of square-planar gold(III) up to 1.9 mm/s off, most of all where the measured one is near zero.", "At Ca1, Ca2, Ca3, Ca4 and Sn, a coarser mesh of k-points may change the gradient by up to a quarter, or by 0.04 × 10²¹ V/m² where it is small.", "The remaining notes are on the crystal's structure and ground state.", "The magnetic order is undecided, since the lowest states are too close to rank with confidence. DFT often gives a metal weak moments that the real one lacks, so this one's may not be real."]}, "run_times": {"this_property": ["r²SCAN single point with electric field gradients (11 atoms, 576 k-points, spin-polarised): 4.0 min on 16 vCPUs (Intel Xeon).", "r²SCAN single point with electric field gradients on a coarser k-mesh as a check (11 atoms, 240 k-points, spin-polarised): 2.4 min on 16 vCPUs (Intel Xeon).", "r²SCAN single point (11 atoms, 240 k-points, spin-polarised): 1.8 min on 16 vCPUs (AMD EPYC).", "Together these used 2.2 vCPU-hours."]}}